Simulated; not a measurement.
{"formula": "Pd8Cu2Se", "space_group": "Immm", "property": "optical response and colour of a metal", "method": {"name": "r²SCAN", "program": "dft", "known_error": "In our tests on 21 metals, its reflectance near 633 nm missed the measured one by 4 percentage points in the median, but by 19 to 28 in copper, TiN and AuAl₂, and in an earlier test by 38 in VN."}, "notes": ["The spectrum is that of independent particles, without local fields or spin–orbit coupling. The free electrons' damping isn't calculated, but taken as 0.1 eV. The transitions between bands are smeared by 0.1 eV, and their lifetimes, which would smooth peaks and dips, are left out.", "A reflectance is a flat surface's at normal incidence, and the colour is that of its mirror reflection in daylight. They and ε are means over polarisations. The film is free-standing and has that mean ε, and the sunlight is AM1.5G. The sphere is far smaller than the wavelength, and a value for a range is a mean over photon energy.", "The lowest plasmon is taken as the first energy at which ε₁ rises through zero with an ε₂ under 2, or under 5 if that zero is sharp."], "structure": {"cell": {"a": 4.448, "b": 5.598, "c": 13.264}, "sites": [["Pd", "4g", 0, 0.2588, 0], ["Pd", "4i", 0, 0, 0.1836], ["Pd", "8l", 0, 0.24, 0.3555], ["Cu", "4j", 0.5, 0, 0.3177], ["Se", "2b", 0, 0.5, 0.5]], "relaxed_in": "r²SCAN", "starting_structure": "a calculated one from the Alexandria database"}, "values": {"unscreened_plasma_energy_of_free_electrons_eV": 3.7, "least_unscreened_plasma_energy_over_polarisations_eV": 3.45, "polarisation_of_plasmon_and_onset": "along c", "lowest_plasmon_eV": null, "interband_onset_eV": null, "reflectance_percent": {"450 nm": 56, "550 nm": 58, "633 nm": 60, "650 nm": 61}, "permittivity_at_633_nm": {"ε1": -6.2, "ε2": 18}, "interband_ε2": {"0.5 eV": 82, "0.75 eV": 71, "1 eV": 50, "1.25 eV": 36, "1.5 eV": 27, "2 eV": 18, "3 eV": 11, "5 eV": 5.3}, "plasmonic_quality_−ε1/ε2_at_633_nm": 0.34, "colour_CIELAB": {"L*": 81, "a*": 0, "b*": 2, "C*": 2}, "sunlight_absorbed_by_an_opaque_piece_percent": 35, "daylight_through_a_10_nm_film_percent": 25, "width_of_hyperbolic_range_eV": 0.0, "absorption_of_a_small_sphere_in_water_um2_per_um3": {"400 to 700 nm": 18, "700 to 1350 nm": 4.3}, "mean_interband_ε2_from_800_to_2500_nm": 52}, "ground_state": {"method": "r²SCAN", "program": "dft", "energy_above_hull_meV_per_atom": 59, "magnetic_order": "none"}, "notes_on_the_results": {"notes": ["The free electrons' plasma energy is 3.70 eV (3.5 along a, 3.6 along b and 4.0 along c). The plasmon is given for light polarised along c, where the crystal conducts best. That polarisation's ε₁ first rises through zero at 6.71 eV, but with an ε₂ of 3.1 that is too damped to count as a plasmon. With such a loss a zero counts only if its width is under a fifth of its energy, and this one's width is 2.94 eV. That polarisation has no plasmon up to 24 eV.", "For light polarised along c, the ε₂ of the transitions between bands is already over 1 at 0.3 eV, the lowest energy that is looked at, so no onset is given.", "At 633 nm, depending on the polarisation, it reflects 60% along a, 62% along b and 57% along c, a contrast of 5 points.", "The absorption of a small sphere of it in water has no strong, clear peak between 0.5 and 5 eV, but rises to 94 μm² per μm³ by 5 eV. The sphere's plasmon needs ε₁ near −3.5 and a small ε₂.", "From 6.56 eV to 7.49 eV, ε₁ is negative for one polarisation and positive for another, and that is the widest of several such stretches. But to count as hyperbolic it has to be larger in size than ε₂ in both, and no such range is 0.05 eV wide. Within that stretch it comes nearest at 6.62 eV, where ε is 0.19 + 2.9i along a, −0.21 + 3.8i along b and −0.21 + 3.1i along c.", "The remaining notes are on the crystal's structure and ground state.", "The crystal's relaxation began in space group C2/m with 11 atoms in the primitive cell, and ended within 0.03 Å of the higher symmetry of space group Immm."]}, "run_times": {"this_property": ["r²SCAN single point with independent-particle optics (11 atoms, 384 k-points, 191 bands, k·p interpolation between the k-points): 55 s on 16 vCPUs (AMD EPYC)."]}}